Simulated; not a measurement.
{"material": "amorphous Ge₂₀Ag₁₁Se₄₇S₂₂", "family": "infrared chalcogenide glasses", "design": {"base": "Se", "second": "S", "second_percent": 22, "third": "Ge", "third_percent": 20, "fourth": "Ag", "fourth_percent": 11}, "nominal_atomic_percent": {"Ag": 11.0, "Ge": 20.0, "S": 22.0, "Se": 47.0}, "method": "The learned potential PET-MAD-S 1.6 cooled 6 melts of about 99 atoms (starting temperature 1200 to 1400 K) at 13 to 15 K/ps, under 1 GPa and with its pressure corrected to DFT's, to 45% of their starting temperature, and then to 300 K in a few ps. r²SCAN+rVV10 then relaxed each glass's atoms and volume at 0 K. The melts were cooled under a load, which was chosen to bring six trial glasses near their measured densities. So fast a quench leaves more disorder than a real glass has, and the composition may really crystallise or unmix. VASP then calculated the cells in r²SCAN+rVV10 at one k-point, without spin. A cell counts as relaxed if no force is over 0.15 eV/Å. A learned potential proposes how the ions follow a strain or a field, and directions in which it slides are pinned. That can leave one cell's modulus a fifth too high. The moduli are Voigt's averages, an upper bound. Neighbours are counted within 0.4 Å of the sum of their covalent radii but not across four-membered rings, and their means are over the atoms. The mean bond length averages each kind of bond's median. The formation energy is from the elements' crystals and molecules, whose runs had their own cutoff and k-meshes, with no correction. The electrons' responses are plain r²SCAN's. The spectrum is of independent electrons on a finer mesh, with the empty bands raised by HSE06's shift. Tauc's line is fitted where α is 100,000 to 400,000 per cm. The index is at 1550 nm, from that spectrum alone. The index leaves out the defects' absorption, below the Tauc gap or under 0.25 eV in r²SCAN. A nearly gapless cell's index can be a fifth from the others'.", "check_against_measurements": {"summary": "Against measurements on chalcogenide films and glasses, this method's mean error, and its root-mean-square error in a change, were: density 3% low and 4% (32 cases, and 1 with no value); Young's modulus 14% low and 20% (32 cases); index 7% high and 11% (18 cases); dielectric constant κ 4% high and 24% (8 cases, and 2 with no value); Tauc gap 22% low and 29% (27 cases). Over amorphous materials of all sorts, they were 1% high and 2% for 50 bond lengths, and 1% high and 13% for 53 coordination numbers. Between like materials the Tauc gap did no better than predicting no change. There were too few cases to judge dielectric constant κ. No formation energy or thermal conductivity was compared.", "properties": {"density": {"bar": "met", "least_change_taken_as_resolved": "10%"}, "Young's modulus": {"bar": "missed, with an error in a change of 20%, against a bar of 13% and 44% for predicting no change", "least_change_taken_as_resolved": "22%"}, "refractive index": {"bar": "missed, with an error in a change of 11%, against a bar of 3.5% and 22% for predicting no change", "least_change_taken_as_resolved": "13%"}, "mean bond length": {"bar": "missed, with an error in a change of 2.7% among films, against a bar of 2% and 22% for predicting no change", "least_change_taken_as_resolved": "4%"}, "mean coordination number": {"bar": "missed, with an error in a change of 13% (15% among films), against a bar of 10% and 69% for predicting no change", "least_change_taken_as_resolved": "17%"}}, "failed": {"Tauc gap, between like materials": "an error in a change of 29%, against a bar of 9% and 24% for predicting no change"}}, "remarks": ["Tauc's line is fitted to the cells' mean r²SCAN spectrum of independent electrons, raised by that much, where α is 100,000 to 400,000 cm⁻¹."], "density_g_per_cm3": {"mean": 4.375, "standard_error": 0.03, "cells": 6}, "youngs_modulus_gpa": {"mean": 19.461, "standard_error": 1.484, "cells": 6}, "refractive_index": {"mean": 2.67, "standard_error": 0.024, "cells": 4}, "tauc_gap_ev": {"mean": 1.318, "standard_error": 0.082, "cells": 4}, "mean_coordination": {"mean": 2.913, "standard_error": 0.033, "cells": 6}, "mean_bond_length_angstrom": {"mean": 2.428, "standard_error": 0.005, "cells": 6}, "formation_energy_ev_per_atom": {"mean": -0.111, "standard_error": 0.003, "cells": 6}, "reuss_lower_bound_on_youngs_modulus_gpa": 16.938, "neighbours": {"Ag": {"Ag": {"number": 0.576, "median_distance_angstrom": 2.974}, "Ge": {"number": 0.03, "median_distance_angstrom": 2.596}, "S": {"number": 0.909, "median_distance_angstrom": 2.55}, "Se": {"number": 2.652, "median_distance_angstrom": 2.672}}, "Ge": {"Ge": {"number": 0.05, "median_distance_angstrom": 2.51}, "S": {"number": 1.58, "median_distance_angstrom": 2.251}, "Se": {"number": 2.319, "median_distance_angstrom": 2.39}}, "S": {"Ag": {"number": 0.458, "median_distance_angstrom": 2.55}, "Ge": {"number": 1.435, "median_distance_angstrom": 2.251}, "S": {"number": 0.076, "median_distance_angstrom": 2.062}, "Se": {"number": 0.336, "median_distance_angstrom": 2.215}}, "Se": {"Ag": {"number": 0.625, "median_distance_angstrom": 2.672}, "Ge": {"number": 0.986, "median_distance_angstrom": 2.39}, "S": {"number": 0.157, "median_distance_angstrom": 2.215}, "Se": {"number": 0.686, "median_distance_angstrom": 2.364}}}, "spectrum": {"note": "Near and below the gap it includes the defect states that so fast a quench leaves.", "photon_energy_ev": [0.3, 0.8, 1.3, 1.8, 2.3, 2.8, 3.3, 3.8, 4.3], "epsilon_2": [0.0, 4.161, 0.979, 1.407, 3.094, 4.762, 5.791, 6.067, 6.001]}, "notes_on_the_results": {"remarks": ["Cell 2 gave no response to a field. Its ε∞ was very uneven or far too large, as a level in the gap can make it, and is left out.", "Cell 3 gave no response to a field. Its gap in r²SCAN is under 0.25 eV, which is too narrow for a finite field.", "Cell 4 gave no response to a field. Its gap in r²SCAN is under 0.25 eV, which is too narrow for a finite field.", "HSE06's highest filled and lowest empty levels at Γ, which may be a defect's, lie 1.45, 0.52, 0.41, 0.24 eV apart in the cells. It puts the six levels on each side of the gap 0.52 eV further apart, on average, than r²SCAN does.", "The cells' own indices are 2.712, 2.606, 2.658, 2.703, and those cells' mean density is 4.352 g/cm³."]}, "run_times": ["melt and quench on the learned potential PET-MAD-S 1.6 (with VASP's single points, to correct its pressure), 6 runs (95 to 101 atoms): 5,587 to 6,709 s each on 4 vCPUs (AMD EPYC).", "r²SCAN+rVV10 relaxation in VASP, 6 runs (95 to 101 atoms): 235 to 2,123 s each on 16 vCPUs (AMD EPYC, Intel Xeon).", "r²SCAN response to a field in VASP, 2 runs (95 to 101 atoms): 1,617 to 6,698 s each on 16 vCPUs (AMD EPYC).", "r²SCAN+rVV10 force constants in VASP, 2 runs (95 to 101 atoms): 601 to 650 s each on 16 vCPUs (AMD EPYC).", "r²SCAN+rVV10 elastic constants in VASP, 6 runs (95 to 101 atoms): 727 to 1,254 s each on 16 vCPUs (AMD EPYC, Intel Xeon).", "HSE06 levels in VASP, 4 runs (95 to 101 atoms): 205 to 1,360 s each on 16 vCPUs (AMD EPYC, Intel Xeon).", "r²SCAN optical spectrum in VASP, 4 runs (95 to 101 atoms): 519 to 1,057 s each on 16 vCPUs (AMD EPYC).", "r²SCAN response to a field in VASP, with no result, 2 runs: 177 to 188 s each on 16 vCPUs (AMD EPYC)."]}